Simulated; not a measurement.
{"formula": "Y2CoRuO6", "space_group": "P2_1/c", "property": "Mössbauer parameters", "of": {"nucleus": "99Ru"}, "method": {"name": "r²SCAN", "program": "dft", "known_error": "In our tests its isomer shifts missed 11 measured ones by 0.06 mm/s on average, of a range of 1.9."}, "notes": ["The parameters are for atoms at rest. Velocities are for the γ ray of 89.4 keV. They are calculated without the U, on the structure and in the magnetic order that r²SCAN+U gave. The coupling is eQVzz, for the excited level's tabulated quadrupole moment Q of +231 mb (Stone, IAEA, INDC(NDS)-0833, 2021).", "The hyperfine field rests on the calculated magnetic order, leaves out its orbital and dipolar parts, which can be as large, and isn't given as a value. In our tests on two oxides, with parallel spins, it was 0.9 and 2.9 times the measured one.", "The isomer shift is against Ru metal, from the density at the nucleus by a straight line that is fitted to the measured shifts of 11 sites. Four of those are complex ions, which we calculated in salts of our own choice. We haven't compared this nucleus's calculated couplings with measured ones.", "The gradients are those of the magnetic state, whose order, uneven filling of the orbitals or slight distortion can give a site a gradient or an asymmetry that the structure's symmetry forbids.", "The gradient at Ru depends on how its open d shell is filled, which spin–orbit coupling, left out here, can change. In our tests on four salts of Fe with nearly degenerate d orbitals, the splittings were mostly 1.6 to 3 times too large.", "The remaining notes are on the crystal's structure and ground state.", "r²SCAN+U can choose the wrong magnetic order, or give one to a crystal that really has none."], "caution": "The crystal's structure or ground state is in some doubt; see the notes after the results.", "values": {"sites": {"Ru": {"isomer_shift_mm_per_s": -0.29, "quadrupole_coupling_mm_per_s": 0.9, "Vzz_1e21_V_per_m2": 11.7, "asymmetry": 0.28, "Vzz_axis": "at 13° to its shortest bond (to O)", "contact_hyperfine_field_T": null}}}, "structure": {"cell": {"a": 5.257, "b": 5.765, "c": 9.191, "beta": 124.85}, "sites": [["Y", "4e", 0.2187, 0.0792, 0.7481], ["Co", "2a", 0, 0, 0], ["Ru", "2d", 0.5, 0, 0.5], ["O", "4e", 0.1284, 0.1896, 0.4423], ["O", "4e", 0.2594, 0.6954, 0.438], ["O", "4e", 0.3815, 0.0452, 0.2587]], "relaxed_in": "r²SCAN+U (U = 2.3 eV on Co)", "starting_structure": "a guess, made by putting other elements into another crystal's structure, and relaxing or resizing it with learned potentials"}, "ground_state": {"method": "r²SCAN+U", "program": "dft", "energy_above_hull_meV_per_atom": 9, "magnetic_order": "antiferromagnetic"}, "notes_on_the_results": {"notes": ["At Ru the calculation gives a contact hyperfine field of size 31.6 T.", "By Löwdin's projections, Ru's d orbitals hold 6.26 electrons, and dxy + dx²−y² − (dxz + dyz)/2 − dz² is +0.55, with z along the axis of Vzz. These counts move charge from anions to cations, so they compare only between sites with like neighbours, and to about 0.03 electron. A positive imbalance makes Vzz more positive, but uneven p orbitals, which aren't counted, often outweigh it.", "The remaining notes are on the crystal's structure and ground state.", "The electrons with a U may settle in several states, and this is the lowest that a search found in this cell.", "The crystal has moments on Ru, which has no U, and in our tests on such compounds the gap in r²SCAN+U was typically a third of HSE06's.", "The ground state leaves out spin–orbit coupling, which is strong on Ru, and can change or remove the moments, and with them the order and any gap."]}, "run_times": {"this_property": ["r²SCAN single point, 3 runs (20 atoms, spin-polarised): from 30 s (48 k-points) to 2.8 min (180 k-points) on 16 vCPUs (AMD EPYC), summing to 6.0 min.", "r²SCAN single point with electric field gradients (20 atoms, 180 k-points, spin-polarised): 2.7 min on 16 vCPUs (AMD EPYC).", "Together these used 2.3 vCPU-hours."]}}